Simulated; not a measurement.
{"formula": "SrSeBr", "space_group": "Cmce", "property": "relaxed structure and formation energy", "method": {"name": "r²SCAN+rVV10", "program": "dft"}, "notes": ["A learned potential took the relaxation's first steps, and DFT finished it. No distortion of lower symmetry was looked for, except any that an order of spins or orbitals brings, so the crystal may be unstable against one.", "The hull is built from a list of measured and predicted phases of these elements, in the same method. Most of those were relaxed by a learned potential and then loosely by DFT, which in a few left the potential's cell as it was.", "The states at the Fermi level are averaged over about 0.1 eV.", "The formation energy is relative to fcc Sr (ferromagnetic in r²SCAN+rVV10, unlike the real metal; the moments lower that metal by about 8 meV per Sr atom), trigonal Se and solid Br₂.", "Our list of phases has no other structure of this formula, so none was compared."], "structure": {"cell": {"a": 5.508, "b": 16.507, "c": 7.952}, "sites": [["Sr", "8f", 0, 0.1238, 0.0359], ["Se", "8e", 0.25, 0.4809, 0.25], ["Br", "8f", 0, 0.1972, 0.4023]], "relaxed_in": "r²SCAN+rVV10", "before_relaxation": {"source": "a calculated one from the Alexandria database", "space_group": "Cmce", "cell": {"a": 5.572, "b": 16.947, "c": 7.954}, "sites": [["Sr", "8f", 0, 0.1238, 0.0351], ["Se", "8e", 0.25, 0.4834, 0.25], ["Br", "8f", 0, 0.1969, 0.4051]]}}, "values": {"formation_energy_eV_per_atom": -1.958, "energy_above_hull_meV_per_atom": 50, "cohesive_energy_eV_per_atom": 4.0, "band_gap_eV": 0.0, "states_at_fermi_level_per_eV_per_atom": 0.17, "unenhanced_sommerfeld_coefficient_mJ_per_K2_per_mol_of_atoms": 0.39, "density_g_per_cm3": 4.53, "volume_Å3_per_atom": 30.12, "magnetic_order": "none", "dimensions_of_bonding": 3, "is_polar": false, "nearest_neighbours_Å": {"Se–Se": 2.75, "Sr–Br": 3.05}, "neighbours": {"Sr": "4 Br (2 at 3.05, 1 at 3.14 and 1 at 3.16 Å) and 4 Se (2 at 3.17 and 2 at 3.22 Å)", "Se": "2 Se at 2.75 Å (180° apart) and 4 Sr (2 at 3.17 and 2 at 3.22 Å)", "Br": "4 Sr (2 at 3.05, 1 at 3.14 and 1 at 3.16 Å)"}, "lowest_mixture_of_other_formulas": [{"formula": "SrBr2", "space_group": "P4/n", "share_of_atoms": 0.5, "formation_energy_eV_per_atom": -2.424, "structure_is_from": "the Materials Project"}, {"formula": "SrSe", "space_group": "Fm-3m", "share_of_atoms": 0.333, "formation_energy_eV_per_atom": -2.388, "structure_is_from": "the Materials Project"}, {"formula": "Se", "share_of_atoms": 0.167}], "energy_above_that_mixture_meV_per_atom": 50}, "notes_on_the_results": {"notes": ["Through its 4 Se and 4 Br, Sr shares faces with 3 Sr, edges with 2 Sr, and corners with 10 Sr.", "No moments survive from a start with parallel spins.", "Its electrons could fill whole bands, but these overlap the next by at least 1.01 eV."], "on_the_method": {"known_error": "On compounds with a large volume per atom in our tests, it missed measured formation enthalpies by 0.06 eV per atom and volumes by 1.7% on average. Its competing phases and elements may have used any of our builds. Put on one zero, their energies agreed within 0.13 meV per atom in nine of ten, but about one magnetic run in fifty ended in another state."}}, "run_times": {"relaxation_and_ground_state": ["The learned potential PET-MAD, first guess at the structure, which DFT may not use (12 atoms): 13 s on 4 vCPUs (Intel Xeon).", "r²SCAN+rVV10 single point, 2 runs (12 atoms): 23 s (24 k-points, spin-polarised) and 28 s (120 k-points, light settings) on 4 vCPUs (Intel Xeon).", "r²SCAN+rVV10 single point, 2 runs (12 atoms): 12 s (300 k-points) and 14 s (120 k-points, spin-polarised, light settings) on 16 vCPUs (Intel Xeon).", "r²SCAN+rVV10 relaxation (12 atoms, 120 k-points, 5 steps): 15 s on 16 vCPUs (Intel Xeon).", "r²SCAN+rVV10 single point with band energies (12 atoms, 144 k-points, bands at 124 k-points): 28 s on 16 vCPUs (Intel Xeon).", "Together these used 23 vCPU-minutes."]}}